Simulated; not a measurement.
{"formula": "Y5NiIr4", "space_group": "P4/mmm", "property": "electric field gradients and quadrupole couplings", "method": {"name": "r²SCAN", "program": "our DFT code", "known_error": "These runs use's own PAW data, which differ from the ground state's."}, "notes": ["The gradients are for atoms at rest. Vzz is the tensor's principal value of largest size. A coupling is the size of eQVzz/h, for the isotope's tabulated quadrupole moment Q (Stone, IAEA, INDC(NDS)-0833, 2021). A site's number counts its element's sites in the structure's order.", "Spin–orbit coupling is left out, which can move the gradients at and beside Ir. In our tests it moved some heavy elements' by next to nothing, and Bi's in Bi₂Se₃ by over half."], "caution": "Some of these results are doubtful; see the notes after them.", "structure": {"cell": {"a": 3.363, "c": 17.495}, "sites": [["Y", "1a", 0, 0, 0], ["Y", "2g", 0, 0, 0.2008], ["Y", "2g", 0, 0, 0.4012], ["Ni", "1d", 0.5, 0.5, 0.5], ["Ir", "2h", 0.5, 0.5, 0.1008], ["Ir", "2h", 0.5, 0.5, 0.303]], "relaxed_in": "r²SCAN", "starting_structure": "a calculated one from the Alexandria database"}, "values": {"sites": {"Y1": {"Vzz_1e21_V_per_m2": -2.6, "asymmetry": 0.0}, "Y2": {"Vzz_1e21_V_per_m2": -2.61, "asymmetry": 0.0}, "Y3": {"Vzz_1e21_V_per_m2": -1.44, "asymmetry": 0.0}, "Ni": {"Vzz_1e21_V_per_m2": -0.96, "asymmetry": 0.0, "isotope": "61Ni", "quadrupole_coupling_size_MHz": 3.77, "highest_NQR_line_MHz": 1.88}, "Ir1": {"Vzz_1e21_V_per_m2": 6.39, "asymmetry": 0.0, "Vzz_axis": "along c", "isotope": "191Ir", "quadrupole_coupling_size_MHz": 126, "highest_NQR_line_MHz": 63.1}, "Ir2": {"Vzz_1e21_V_per_m2": 5.18, "asymmetry": 0.0, "Vzz_axis": "along c", "isotope": "191Ir", "quadrupole_coupling_size_MHz": 102, "highest_NQR_line_MHz": 51.1}}}, "ground_state": {"method": "r²SCAN", "program": "our DFT code", "energy_above_hull_meV_per_atom": 45, "magnetic_order": "none"}, "notes_on_the_results": {"notes": ["By Löwdin's projections in our DFT code, Ir1's d orbitals hold 8.14 electrons, and dxy + dx²−y² − (dxz + dyz)/2 − dz² is −0.05, with z along the axis of Vzz; Ir2's d orbitals hold 8.14 electrons, and dxy + dx²−y² − (dxz + dyz)/2 − dz² is −0.05, with z along the axis of Vzz. These counts move charge from anions to cations, so they compare only between sites with like neighbours, and to about 0.03 electron. A positive imbalance makes Vzz more positive, but uneven p orbitals, which aren't counted, often outweigh it.", "The gradient at Ir1 and Ir2 is less sure than the known error says.", "The gradient at Ni is less sure than the known error says. In our repeats of gradients over 0.3 × 10²¹ V/m² that passed our other checks, our DFT code's and VASP's sizes differed by over a quarter at 17 of 48 sites of Ni, against 4% of the sites of most other elements.", "At Y1, Y2, Y3 and Ni, a coarser mesh of k-points may change the gradient by up to a quarter, or by 0.04 × 10²¹ V/m² where it is small."]}, "run_times": {"this_property": ["Our DFT code, r²SCAN single point with electric field gradients (10 atoms, 1,944 k-points): 66 s on 4 vCPUs (Intel Xeon).", "Our DFT code, r²SCAN single point with electric field gradients on a coarser k-mesh as a check (10 atoms, 968 k-points): 84 s on 4 vCPUs (Intel Xeon).", "Our DFT code, r²SCAN single point (10 atoms, 484 k-points): 27 s on 4 vCPUs (AMD EPYC).", "Together these used 12 vCPU-minutes."]}}